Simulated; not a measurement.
{"formula": "NaZnF3", "space_group": "Pnma", "property": "infrared spectrum", "method": {"name": "r²SCAN, from the harmonic vibrations at Γ and the Born charges", "program": "dft", "known_error": "In our tests of r²SCAN on 200 measured infrared and Raman lines of 41 crystals, half of the frequencies were within 1.6% and nine in ten within 7%, soft ones worst, but no intensity was compared with a measurement."}, "notes": ["By symmetry, the optical modes are 7Ag + 5B1g + 7B2g + 5B3g, seen in Raman spectra alone; 9B1u + 7B2u + 9B3u, seen in infrared spectra alone; and 8Au, seen in neither.", "Only a few kinds of bond are examined in naming a mode's motion, so it may also stretch others.", "The lines are at their harmonic, transverse frequencies. Stability away from Γ wasn't calculated. Intensities are areas, averaged over directions and for a mole of the formula as it's written. A relative one has the largest as 100, and is null where symmetry forbids the line. Brackets give the direction of the field that is absorbed. Only the main shares of the kinetic energy are given.", "The remaining notes are on the crystal's structure and ground state.", "The gap of a halide in r²SCAN is typically 25 to 35% too narrow, by our tests."], "caution": "Some of these results are doubtful; see the notes after them.", "values": {"infrared_active_lines": 25, "strongest_line_cm-1": 235, "its_intensity_km_per_mol": 163, "total_intensity_km_per_mol": 993, "highest_polar_longitudinal_frequency_cm-1": 503, "lines": [{"frequency_cm-1": 72, "symmetry": "Au", "relative_intensity": null, "raman_active": false, "kinetic_energy": "F 47%, Zn 38%"}, {"frequency_cm-1": 75, "symmetry": "B2u (∥ b)", "relative_intensity": 22, "raman_active": false, "kinetic_energy": "F 55%, Zn 34%"}, {"frequency_cm-1": 104, "symmetry": "Ag", "relative_intensity": null, "raman_active": true, "kinetic_energy": "F 90%"}, {"frequency_cm-1": 116, "symmetry": "B1g", "relative_intensity": null, "raman_active": true, "kinetic_energy": "F 93%"}, {"frequency_cm-1": 118, "symmetry": "B3u (∥ a)", "relative_intensity": 10, "raman_active": false, "kinetic_energy": "Na 36%, Zn 33%, F 31%"}, {"frequency_cm-1": 121, "symmetry": "Au", "relative_intensity": null, "raman_active": false, "kinetic_energy": "Zn 87%"}, {"frequency_cm-1": 126, "symmetry": "B1u (∥ c)", "relative_intensity": 0, "raman_active": false, "kinetic_energy": "Na 36%, Zn 36%, F 28%"}, {"frequency_cm-1": 128, "symmetry": "B2u (∥ b)", "relative_intensity": 23, "raman_active": false, "kinetic_energy": "Zn 47%, Na 35%, F 17%"}, {"frequency_cm-1": 128, "symmetry": "B3g", "relative_intensity": null, "raman_active": true, "kinetic_energy": "Na 54%, F 46%"}, {"frequency_cm-1": 140, "symmetry": "Au", "relative_intensity": null, "raman_active": false, "kinetic_energy": "Na 53%, Zn 38%"}, {"frequency_cm-1": 140, "symmetry": "B2g", "relative_intensity": null, "raman_active": true, "kinetic_energy": "F 63%, Na 37%"}, {"frequency_cm-1": 147, "symmetry": "Ag", "relative_intensity": null, "raman_active": true, "kinetic_energy": "Na 72%, F 28%"}, {"frequency_cm-1": 149, "symmetry": "Au", "relative_intensity": null, "raman_active": false, "kinetic_energy": "F 70%, Na 23%"}, {"frequency_cm-1": 154, "symmetry": "B1u (∥ c)", "relative_intensity": 29, "raman_active": false, "kinetic_energy": "F 65%, Na 33%"}, {"frequency_cm-1": 159, "symmetry": "B2g", "relative_intensity": null, "raman_active": true, "kinetic_energy": "F 57%, Na 43%"}, {"frequency_cm-1": 162, "symmetry": "B3u (∥ a)", "relative_intensity": 13, "raman_active": false, "kinetic_energy": "F 46%, Zn 42%"}, {"frequency_cm-1": 170, "symmetry": "B1g", "relative_intensity": null, "raman_active": true, "kinetic_energy": "F 51%, Na 49%"}, {"frequency_cm-1": 173, "symmetry": "B3u (∥ a)", "relative_intensity": 2, "raman_active": false, "kinetic_energy": "F 58%, Zn 24%, Na 18%"}, {"frequency_cm-1": 182, "symmetry": "B2u (∥ b)", "relative_intensity": 33, "raman_active": false, "kinetic_energy": "Zn 62%, F 32%"}, {"frequency_cm-1": 184, "symmetry": "B1u (∥ c)", "relative_intensity": 16, "raman_active": false, "kinetic_energy": "Zn 50%, F 33%, Na 17%"}, {"frequency_cm-1": 187, "symmetry": "Ag", "relative_intensity": null, "raman_active": true, "kinetic_energy": "F 94%"}, {"frequency_cm-1": 192, "symmetry": "B3u (∥ a)", "relative_intensity": 0, "raman_active": false, "kinetic_energy": "F 45%, Na 38%, Zn 17%"}, {"frequency_cm-1": 204, "symmetry": "Au", "relative_intensity": null, "raman_active": false, "kinetic_energy": "Zn 60%, F 38%"}, {"frequency_cm-1": 206, "symmetry": "B3g", "relative_intensity": null, "raman_active": true, "kinetic_energy": "F 55%, Na 45%"}, {"frequency_cm-1": 206, "symmetry": "B1u (∥ c)", "relative_intensity": 11, "raman_active": false, "kinetic_energy": "Zn 43%, F 39%, Na 19%"}, {"frequency_cm-1": 209, "symmetry": "B2g", "relative_intensity": null, "raman_active": true, "kinetic_energy": "Na 85%"}, {"frequency_cm-1": 214, "symmetry": "B2u (∥ b)", "relative_intensity": 12, "raman_active": false, "kinetic_energy": "Zn 39%, F 31%, Na 30%"}, {"frequency_cm-1": 215, "symmetry": "Ag", "relative_intensity": null, "raman_active": true, "kinetic_energy": "Na 85%"}, {"frequency_cm-1": 228, "symmetry": "B1g", "relative_intensity": null, "raman_active": true, "kinetic_energy": "F 63%, Na 37%"}, {"frequency_cm-1": 235, "symmetry": "B3u (∥ a)", "relative_intensity": 100, "raman_active": false, "kinetic_energy": "F 50%, Zn 29%, Na 21%"}, {"frequency_cm-1": 236, "symmetry": "B1u (∥ c)", "relative_intensity": 0, "raman_active": false, "kinetic_energy": "F 38%, Na 37%, Zn 25%"}, {"frequency_cm-1": 237, "symmetry": "B2g", "relative_intensity": null, "raman_active": true, "kinetic_energy": "F 77%, Na 23%"}, {"frequency_cm-1": 259, "symmetry": "B3u (∥ a)", "relative_intensity": 0, "raman_active": false, "kinetic_energy": "Na 50%, F 32%, Zn 19%"}, {"frequency_cm-1": 261, "symmetry": "Ag", "relative_intensity": null, "raman_active": true, "kinetic_energy": "F 76%, Na 24%"}, {"frequency_cm-1": 269, "symmetry": "B2u (∥ b)", "relative_intensity": 51, "raman_active": false, "kinetic_energy": "Zn 54%, F 45%", "motion": "stretches Zn–F"}, {"frequency_cm-1": 271, "symmetry": "Au", "relative_intensity": null, "raman_active": false, "kinetic_energy": "Zn 49%, F 44%", "motion": "stretches Zn–F"}, {"frequency_cm-1": 275, "symmetry": "Ag", "relative_intensity": null, "raman_active": true, "kinetic_energy": "F 99%", "motion": "stretches Zn–F"}, {"frequency_cm-1": 278, "symmetry": "B1u (∥ c)", "relative_intensity": 1, "raman_active": false, "kinetic_energy": "F 90%"}, {"frequency_cm-1": 280, "symmetry": "B3g", "relative_intensity": null, "raman_active": true, "kinetic_energy": "F 100%", "motion": "stretches Zn–F"}, {"frequency_cm-1": 281, "symmetry": "B1u (∥ c)", "relative_intensity": 89, "raman_active": false, "kinetic_energy": "F 56%, Zn 27%, Na 17%"}, {"frequency_cm-1": 283, "symmetry": "B1g", "relative_intensity": null, "raman_active": true, "kinetic_energy": "F 99%", "motion": "stretches Zn–F"}, {"frequency_cm-1": 284, "symmetry": "B3g", "relative_intensity": null, "raman_active": true, "kinetic_energy": "F 100%"}, {"frequency_cm-1": 290, "symmetry": "B2g", "relative_intensity": null, "raman_active": true, "kinetic_energy": "F 95%"}, {"frequency_cm-1": 300, "symmetry": "B1u (∥ c)", "relative_intensity": 0, "raman_active": false, "kinetic_energy": "Zn 62%, F 21%, Na 16%"}, {"frequency_cm-1": 304, "symmetry": "Ag", "relative_intensity": null, "raman_active": true, "kinetic_energy": "F 98%", "motion": "stretches Zn–F"}, {"frequency_cm-1": 307, "symmetry": "B3u (∥ a)", "relative_intensity": 0, "raman_active": false, "kinetic_energy": "F 48%, Zn 45%"}, {"frequency_cm-1": 308, "symmetry": "B2g", "relative_intensity": null, "raman_active": true, "kinetic_energy": "F 94%"}, {"frequency_cm-1": 348, "symmetry": "B3u (∥ a)", "relative_intensity": 8, "raman_active": false, "kinetic_energy": "F 60%, Zn 37%"}, {"frequency_cm-1": 398, "symmetry": "Au", "relative_intensity": null, "raman_active": false, "kinetic_energy": "F 88%", "motion": "stretches Zn–F"}, {"frequency_cm-1": 399, "symmetry": "B2u (∥ b)", "relative_intensity": 12, "raman_active": false, "kinetic_energy": "F 90%", "motion": "stretches Zn–F"}, {"frequency_cm-1": 411, "symmetry": "B3u (∥ a)", "relative_intensity": 73, "raman_active": false, "kinetic_energy": "F 90%", "motion": "stretches Zn–F"}, {"frequency_cm-1": 414, "symmetry": "B2u (∥ b)", "relative_intensity": 52, "raman_active": false, "kinetic_energy": "F 90%", "motion": "stretches Zn–F"}, {"frequency_cm-1": 415, "symmetry": "Au", "relative_intensity": null, "raman_active": false, "kinetic_energy": "F 90%", "motion": "stretches Zn–F"}, {"frequency_cm-1": 425, "symmetry": "B1u (∥ c)", "relative_intensity": 52, "raman_active": false, "kinetic_energy": "F 92%", "motion": "stretches Zn–F"}, {"frequency_cm-1": 450, "symmetry": "B1g", "relative_intensity": null, "raman_active": true, "kinetic_energy": "F 94%", "motion": "stretches Zn–F"}, {"frequency_cm-1": 483, "symmetry": "B2g", "relative_intensity": null, "raman_active": true, "kinetic_energy": "F 100%", "motion": "stretches Zn–F"}, {"frequency_cm-1": 509, "symmetry": "B3g", "relative_intensity": null, "raman_active": true, "kinetic_energy": "F 100%", "motion": "stretches Zn–F"}]}, "structure": {"cell": {"a": 5.584, "b": 7.719, "c": 5.364}, "sites": [["Na", "4c", 0.0613, 0.25, 0.4821], ["Zn", "4a", 0, 0, 0], ["F", "4c", 0.4606, 0.25, 0.6087], ["F", "8d", 0.1997, 0.5568, 0.6954]], "relaxed_in": "r²SCAN", "starting_structure": "a measured one from the Crystallography Open Database"}, "ground_state": {"method": "r²SCAN", "program": "dft", "energy_above_hull_meV_per_atom": 0, "magnetic_order": "none"}, "notes_on_the_results": {"notes": ["The second strongest line, at 281 cm⁻¹, is 89% as strong as the strongest, so a small error could make them change places.", "The Born charges, as means over directions and each element's atoms, are 1.08 for Na, 2.25 for Zn and −1.11 for F. A line's dipole needn't follow from the mean Born charges, since their principal values run from −1.59 to −0.83 for F."]}, "run_times": {"this_property": ["r²SCAN DFPT Γ-point phonons, permittivity and Born charges with their ground state (20 atoms, 36 k-points, further k-points of its own for the field's response): 30 s on 16 vCPUs (AMD EPYC)."]}}